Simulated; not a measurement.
{"formula": "RbNaNp2Br8", "space_group": "P-1", "property": "effective masses", "method": {"name": "r²SCAN+rVV10 without spin–orbit coupling or phonons, as the bare bands' conductivity masses, averaged over each edge's carriers at 300 K", "program": "The DFT code and BoltzTraP2 26.3.1"}, "notes": ["A carrier's mass is the harmonic mean over directions.", "The distance to the next band is the least at one k-point, among the states within 0.1 eV of the edge.", "A density-of-states mass is that of one band with both spins which would hold as many carriers.", "The moments are held in their order, which a real crystal may have lost at 300 K. Another order, even of nearly the same energy, can halve or double a heavy mass.", "Values are capped at 50 mₑ. A heavier mass is only rough, and the interpolation's noise can make it far too light.", "In reality an actinide's 5f bands are much changed by spin–orbit coupling and by correlation, which are left out, so the figures for any edge that is made of them are only a rough guide.", "The remaining notes are on the crystal's structure and ground state.", "A partly filled 5f shell has several states in r²SCAN, and a calculation can end in one that is up to 0.1 eV per atom above the lowest, with another gap and another ranking of the magnetic orders.", "The ground state's moments on neptunium are the spins alone, without the orbital moments that spin–orbit coupling brings. The real moments on neptunium, and their order, may be quite different, or they may vanish.", "r²SCAN puts the filled 5f levels of neptunium too high and the empty ones too low, so the real gap may be much wider than r²SCAN's, as it was by 1.5 to 2 eV in our tests of three dioxides.", "r²SCAN+rVV10 can choose the wrong magnetic order, or give one to a crystal that really has none."], "caution": "Some of these results are doubtful; see the notes after them.", "structure": {"cell": {"a": 6.81, "b": 7.163, "c": 8.946, "alpha": 88.74, "beta": 93.19, "gamma": 92.74}, "sites": [["Rb", "1a", 0, 0, 0], ["Na", "1b", 0, 0, 0.5], ["Np", "2i", 0.4989, 0.503, 0.257], ["Br", "2i", 0.2581, 0.1716, 0.2861], ["Br", "2i", 0.2795, 0.1515, 0.7318], ["Br", "2i", 0.258, 0.6445, 0.4905], ["Br", "2i", 0.2647, 0.6184, 0.9858]], "relaxed_in": "r²SCAN+rVV10", "starting_structure": "a calculated one from the Alexandria database"}, "values": {"electron_mass_mₑ": 27, "electron_masses_by_direction_mₑ": {"along c": 12, "at 14° from b": "over 50", "at 14° from the normal to the bc plane": "over 50"}, "electron_density_of_states_mass_mₑ": 11, "effective_density_of_conduction_states_at_300_K_per_cm3": 9.3e+20, "conduction_bottom_at": "Γ", "distance_to_the_next_conduction_band_of_its_spin_eV": 0.0, "distance_to_the_conduction_bottom_of_the_other_spin_eV": 0.82, "hole_mass_mₑ": 5.9, "hole_masses_by_direction_mₑ": {"at 10° from the normal to the ab plane": 2.6, "at 19° from the normal to the ac plane": 9.8, "at 16° from a": 36}, "hole_density_of_states_mass_mₑ": 3.5, "effective_density_of_valence_states_at_300_K_per_cm3": 1.7e+20, "valence_top_at": "Γ", "distance_to_the_next_valence_band_of_its_spin_eV": 0.03, "distance_to_the_valence_top_of_the_other_spin_eV": 1.85}, "ground_state": {"method": "r²SCAN+rVV10", "program": "dft", "energy_above_hull_meV_per_atom": 98, "magnetic_order": "ferromagnetic", "kind_of_order_is_decided_in_this_method": false}, "notes_on_the_results": {"notes": ["Electrons, whose edge lies at Γ: 11.7 mₑ along c, 72 at 14° from b and 100 at 14° from the normal to the bc plane, with a harmonic mean of 27.5. Their density-of-states mass, that of one band with both spins which would hold as many carriers as all their valleys do, is 11.1 mₑ. At the edge's own wavevector, the next band of its spin lies 0.07 eV higher. Among the states within 0.1 eV of the edge, that vertical distance falls to zero. The other spin's edge lies about 0.82 eV higher.", "The gap of these bands, 1.72 eV, is well under HSE06's, 3.22, so their edges may be other states than the real ones, or have other shapes.", "The remaining notes are on the crystal's structure and ground state.", "The magnetic order is undecided, since the lowest states are too close to rank with confidence.", "The gap depends on the order: in r²SCAN+rVV10 and on the same k-points, another state, with opposed spins and no net moment, has a gap that is 0.06 eV wider."], "on_the_method": {"known_error": "We have no test on magnets or on bands as narrow as its electrons' and holes', whose masses depend strongly on the functional, and whose real carriers often hop as small polarons."}}, "run_times": {"this_property": ["r²SCAN+rVV10 single point with band energies, 5 runs (12 atoms, 120 k-points, spin-polarised): from 6.4 min (bands at 61 k-points) to 14 min (bands at 278 k-points) on 16 vCPUs, summing to 56 min.", "BoltzTraP2, band interpolation and Boltzmann transport (12 atoms, 15 bands, 603 irreducible k-points): 11 s on 4 vCPUs (AMD EPYC).", "Together these used 15 vCPU-hours."]}}